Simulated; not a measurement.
{"formula": "Rb5Nb3OF18", "space_group": "I4cm", "property": "band gap", "method": {"name": "HSE06, without phonons or spin–orbit coupling, but for the values that name the coupling", "program": "dft"}, "notes": ["Coordinates of k are in the reciprocal axes of the conventional cell."], "values": {"band_gap_eV": 6.16, "gap_type": "direct", "valence_top_at": "zone-boundary point k = (1, 0, 0)", "conduction_bottom_at": "zone-boundary point k = (1, 0, 0)", "least_direct_gap_eV": 6.16, "band_gap_with_spin_orbit_eV": 6.12}, "structure": {"cell": {"a": 15.425, "c": 7.81}, "sites": [["Rb", "4b", 0.5, 0, 0], ["Rb", "16d", 0.0835, 0.2216, 0.2224], ["Nb", "4a", 0, 0, 0.4964], ["Nb", "8c", 0.1558, 0.6558, 0.2621], ["O", "4a", 0, 0, 0.2677], ["F", "8c", 0.1352, 0.6352, 0.5062], ["F", "8c", 0.143, 0.643, 0.0157], ["F", "8c", 0.2396, 0.7396, 0.1719], ["F", "16d", 0.0287, 0.3596, 0.7463], ["F", "16d", 0.0456, 0.1158, 0.5257], ["F", "16d", 0.1101, 0.2311, 0.8328]], "relaxed_in": "r²SCAN", "starting_structure": "a calculated one from the Materials Project"}, "ground_state": {"method": "r²SCAN", "program": "dft", "energy_above_hull_meV_per_atom": 0, "band_gap_eV": 4.75, "magnetic_order": "none"}, "notes_on_the_results": {"notes": ["The conduction bands are as low at the zone-boundary point k = (0.5, 0.5, 0), to within 0.01 eV.", "The gap with spin–orbit coupling is HSE06's, less the 0.04 eV that the coupling takes from the gap in r²SCAN on this structure."], "on_the_method": {"known_error": "In our tests on 35 oxides of early transition metals to which it gave over 4 eV, HSE06's gap was always wider than the measured one, mostly an edge of absorption, by 1.0 eV on average."}}, "run_times": {"this_property": ["HSE06 single point with band energies (54 atoms, 3×3×3 k-mesh, bands at 2 k-points): 80 s on 32 vCPUs (AMD EPYC).", "r²SCAN+SOC single point with band energies (54 atoms, 3×3×3 k-mesh, with a search for the band edges over many further k-points): 4.3 min on 16 vCPUs (AMD EPYC).", "Together these used 1.9 vCPU-hours.", "Of these, the runs added for a study of the band edges with spin–orbit coupling (methods run: r²SCAN+SOC) used 69 vCPU-minutes.", "A calculation may also rest on runs that weren't added for it."]}}